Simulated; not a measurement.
{"formula": "BaAu2Ga3", "space_group": "P6/mmm", "property": "Mössbauer parameters", "of": {"nucleus": "197Au"}, "method": {"name": "r²SCAN", "program": "dft", "known_error": "Those of linear gold(I) were 11 to 38% too small, and those of square-planar gold(III) up to 1.9 mm/s off, most of all where the measured one is near zero."}, "notes": ["Spin–orbit coupling is left out, which can move the gradients at and beside Au. In our tests it moved some heavy elements' by next to nothing, and Bi's in Bi₂Se₃ by over half.", "The line was fitted to shifts from −1.47 to +2.45 mm/s, so one outside that range may be further off."], "structure": {"cell": {"a": 5.828, "c": 4.368}, "sites": [["Ba", "1a", 0, 0, 0], ["Au", "2c", "1/3", "2/3", 0], ["Ga", "3g", 0.5, 0, 0.5]], "relaxed_in": "r²SCAN", "starting_structure": "a calculated one from the Alexandria database"}, "values": {"sites": {"Au": {"isomer_shift_mm_per_s": null, "quadrupole_splitting_mm_per_s": -1.81, "Vzz_1e21_V_per_m2": -17.0, "asymmetry": 0, "Vzz_axis": "along c"}}}, "ground_state": {"method": "r²SCAN", "program": "dft", "energy_above_hull_meV_per_atom": 100, "magnetic_order": "none"}, "notes_on_the_results": {"notes": ["The parameters are for atoms at rest. Velocities are for the γ ray of 77.3 keV. The splitting has the sign of eQVzz, for the ground level's tabulated quadrupole moment Q of +547 mb (Stone, IAEA, INDC(NDS)-0833, 2021).", "At Au the isomer shift comes out as +3.95 mm/s.", "By Löwdin's projections in the DFT code, Au's d orbitals hold 9.60 electrons, and dxy + dx²−y² − (dxz + dyz)/2 − dz² is +0.08, with z along the axis of Vzz. These counts move charge from anions to cations, so they compare only between sites with like neighbours, and to about 0.03 electron. A positive imbalance makes Vzz more positive, but uneven p orbitals, which aren't counted, often outweigh it.", "The isomer shift is against a source in Pt, from the density at the nucleus by a straight line that is fitted to the measured shifts of 12 sites. It misses those by nearly a fifth of their range, so the shift isn't given as a value."]}, "run_times": {"this_property": ["r²SCAN single point with electric field gradients (6 atoms, 3,724 k-points): 40 s on 4 vCPUs (Intel Xeon).", "r²SCAN single point with electric field gradients on a coarser k-mesh as a check (6 atoms, 1,815 k-points): 14 s on 4 vCPUs (Intel Xeon).", "r²SCAN single point (6 atoms, 972 k-points): 27 s on 4 vCPUs (Intel Xeon).", "Together these used 5.4 vCPU-minutes."]}}